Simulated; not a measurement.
{"formula": "Cu6GeWSe8", "space_group": "P6_3mc", "property": "refractive index and optical absorption", "method": {"name": "r²SCAN by independent particles, moved to HSE06's gap, without excitons, local fields, phonons or spin–orbit coupling", "program": "dft", "known_error": "In our tests on 54 crystals with direct gaps over 1.2 eV, it missed the refractive index measured below the gap by 3% on average, while Abbe numbers were about a quarter too high, and absorption near the edge was often only half the measured."}, "notes": ["The onsets share the error of HSE06's gap. In our tests on nine compounds of Cu with an early transition metal, HSE06 was usually too wide, by 0.3 eV on average, and in two such oxides of Ag it was within 0.25.", "The remaining notes are on the crystal's structure and ground state.", "r²SCAN puts Cu's and Ag's filled d levels too high, so such a compound's gap is typically 0.6 to 1.1 eV too narrow, and can close."], "caution": "Some of these results are doubtful; see the notes after them.", "values": {"refractive_index_at_long_wavelengths": 2.91, "electronic_permittivity": 8.46, "refractive_index_at_589_nm": 3.37, "refractive_index_at_589_nm_by_polarisation": {"across c": 3.36, "along c": 3.38}, "birefringence_at_long_wavelengths": 0.004, "birefringence_at_589_nm": 0.018, "abbe_number": null, "onset_of_direct_absorption_at_1_per_μm_eV": 1.4, "onset_above_band_gap_eV": 0.02, "onset_of_direct_absorption_at_10_per_μm_eV": 2.15, "direct_absorption_at_589_nm_per_μm": 8.9, "efficiency_of_an_ideal_solar_cell_0.5_μm_thick_by_direct_absorption_percent": 32.4}, "structure": {"cell": {"a": 7.874, "c": 12.922}, "sites": [["Cu", "6c", 0.165, 0.835, 0], ["Cu", "6c", 0.5002, 0.4998, 0.254], ["Ge", "2a", 0, 0, 0.25], ["W", "2b", "1/3", "2/3", 0.879], ["Se", "2a", 0, 0, 0.4355], ["Se", "2b", "1/3", "2/3", 0.6937], ["Se", "6c", 0.167, 0.833, 0.1874], ["Se", "6c", 0.4992, 0.5008, 0.9399]], "relaxed_in": "r²SCAN", "starting_structure": "a guess, made by putting other elements into another crystal's structure, and relaxing or resizing it with learned potentials"}, "ground_state": {"method": "r²SCAN", "program": "dft", "energy_above_hull_meV_per_atom": 0, "magnetic_order": "none"}, "notes_on_the_results": {"notes": ["Every transition is moved up by 0.75 eV, which makes the least direct gap 1.39 eV, as in HSE06. That is also its band gap. The calculated cell is nearly 4 copies of a smaller one, whose bands it folds together, so the least direct gap here may be an indirect gap of that smaller cell.", "The transition across r²SCAN's least direct gap, at Γ in this cell's folded zone, is allowed: its Kane energy 2|p|²/m is 3.13 eV, as a mean over polarisations (3.0 across c and 3.5 along c). That is summed over the 3 transitions within about 0.03 eV of the lowest.", "Up to 8 eV, the mean ε₂, smoothed by 0.1 eV, has peaks of 6.6 at 2.8 eV, 9.3 at 4.4 eV and 8.3 at 6.4 eV.", "Light of 589 nm lies above the direct gap, so the index there is the real part of a complex one, which we haven't tested and which can change fast with the wavelength. The mean index rises by 0.1890 from 656 to 486 nm, for an Abbe number of 12.5, which doesn't count, since the crystal absorbs at or near those wavelengths.", "Sunlight (AM1.5G) offers 33.4 mA/cm² above the band gap of 1.39 eV, of which a film 500 nm thick on a mirror, with no reflection at its front, absorbs 32.2. With only the radiative loss of a perfect absorber with that gap, a film's efficiency would be 32.4%. That is as uncertain as the absorption near the edge.", "The shift exceeds the gap that it corrects, so the strength of the absorption near the edge is uncertain.", "Spin–orbit coupling, which is left out, narrows the band gap by 0.06 eV, and may move the onsets by as much."]}, "run_times": {"this_property": ["HSE06 single point with band energies (32 atoms, 18 k-points, bands at 3 k-points): 2.3 min on 32 vCPUs (Intel Xeon).", "r²SCAN single point with independent-particle optics (32 atoms, 75 k-points, 410 bands, k·p interpolation between the k-points): 52 s on 16 vCPUs (AMD EPYC).", "r²SCAN single point with independent-particle optics (32 atoms, 75 k-points, 1 k-point for the optics, 56 empty bands): 39 s on 16 vCPUs (AMD EPYC).", "Together these used 97 vCPU-minutes."]}}